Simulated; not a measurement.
{"formula": "Sb2Se3", "space_group": "Pnma", "property": "a dopant's or impurity's charge states, levels and formation energy", "of": {"defect": "Ti on Sb's site", "site": ["Sb", "4c", 0.3552, 0.9615]}, "series": ["Guests on Sb's site in Sb2Se3 (Pnma)", "Ti on Sb's site in different crystals"], "results": {"r²SCAN+rVV10": {"method": {"name": "r²SCAN+rVV10 supercell at one k-point, searched from several starting structures in PBEsol, corrected for its size, and set against HSE06's band edges, with the energies of the states that are stable or nearly so from a larger supercell of 120 atoms at four k-points", "program": "VASP 6.6.1 for the supercells and the alignment of the band edges, and our DFT code for the host's permittivities, gap in HSE06 and competing phases, with our own scripts for the search, the relaxations and the size correction", "known_error": "As it's run here, against 45 measured levels of 3d metals on a site (19 in Si or Ge), this method was 0.21 eV off on average, or 17% of the gap (101% at worst), and mostly too high, where guessing mid-gap is 24% off. Any that it didn't find in the gap (8) count as at its edge. That missed our pass mark, since it often mistook the change from one guest to another. As it's run here, 30 levels of 3d metals were 0.19 eV from measured ones on average, or 22% of their mean depth, and mostly too high. Any that it didn't find in the gap (1) count as at its edge. The tests of the method as it's run here weren't blind: the calculation, and our rules for which values count, were refined after results on those cases had been seen, though nothing was fitted to them. With earlier builds and no larger supercell, a blind test passed our mark on 28 levels of Ti to Cu, nearly all in tetrahedral semiconductors, whose depths were 0.18 eV from measured ones on average (21% of the mean depth), though both in gaps of over 3.5 eV were 0.8 eV too high. Formation energies were checked only for 8 interstitial 3d metals in Si, and were 0.43 eV (16%) from measured ones on average, and mostly too low.", "formation_energies": "They are VASP's, all lowered by 0.04 eV, which is our DFT code's difference from it on single points at a charge of +1, each with its own elements. That is because VASP's PAW files here are lighter."}, "values": {"host_band_gap_in_HSE06_eV": 1.41, "stable_charges": null, "transition_levels": [{"charges": "+1/0", "above_valence_band_eV": 1.16}, {"charges": "0/-1", "above_valence_band_eV": null, "below_conduction_band_eV": null}, {"charges": "-1/-2", "above_valence_band_eV": null, "below_conduction_band_eV": null}], "formation_energy_with_fermi_level_at_valence_band_top_eV": {"+1": -0.04, "0": 1.12, "-1": null, "-2": 3.59}, "formation_energy_with_fermi_level_in_mid_gap_eV": 0.67, "growth_for_these_energies": {"favours_the_defect": "most", "chemical_potentials_from_elements_at_0_K_eV": {"Ti": -2.97, "Sb": 0.0}, "in_equilibrium_with": ["elemental Sb", "solid TiSe₂ from the Materials Project"]}, "unpaired_electrons": {"+1": 0, "0": 1, "-1": 0, "-2": 1}}, "bader_charges": {"method": "Bader's partition of r²SCAN+rVV10's density in our DFT code, on VASP's structures and spins, in units of e. They are usually much smaller than formal charges.", "by_the_cell's_charge": {"+1": {"guest": 1.68, "atom_that_it_replaces": 1.0, "nearest_neighbours": [{"element": "Se", "count": 5, "mean_charge": -0.74, "in_the_perfect_crystal": -0.67}]}, "0": {"guest": 1.56, "atom_that_it_replaces": 1.0, "nearest_neighbours": [{"element": "Se", "count": 5, "mean_charge": -0.78, "in_the_perfect_crystal": -0.67}]}, "−2": {"guest": 1.58, "atom_that_it_replaces": 1.0, "nearest_neighbours": [{"element": "Se", "count": 6, "mean_charge": -0.79, "in_the_perfect_crystal": -0.67}]}}}, "second_code": {"method": "Our DFT code repeated the stable states in r²SCAN+rVV10 as single points on VASP's structures and spins, with its own PAW files and its own energies of the elements. It then searched each for a lower electronic state, with the spin free and the atoms held. The structures, the band edges, any change in a larger supercell and any hydrogen-like estimate are taken from the first calculation, so those aren't checked.", "levels_above_valence_band": {"(+1/0)": {"VASP_eV": 1.16, "dft_eV": 1.14, "difference_as_percent_of_the_gap": -1.2}}, "formation_energy_from_the_elements_in_mid_gap": {"VASP_eV": -2.26, "dft_eV": -2.3, "difference_as_percent": -2.0}, "search_by_charge": {"+1": "It found no state more than 0.05 eV lower.", "0": "It found no state more than 0.05 eV lower.", "−2": "It found no state more than 0.05 eV lower."}}, "g0w0": {"method": "Our DFT code ran G₀W₀ from r²SCAN, without spin–orbit coupling, on the host's own cell, with a k-mesh of 4×2×2, and on the defect's closed shells, with the supercell's 60 sites and one k-point. A closed shell's quasiparticle gives the level with the atoms held, and our own code corrects that for the cell's size, taking its charge as a point. VASP's energy of the relaxation that follows is added where an electron leaves, and subtracted where one arrives. A level that takes several electrons at once is the mean of its steps. These levels weren't converged in the cell's size or checked against measurements, and a d or f level can depend strongly on the functional from which G₀W₀ starts.", "host's_gap_eV": 1.41, "levels": {"(+1/0)": {"r²SCAN+rVV10's_level_as_percent_of_HSE06's_gap": 82, "G₀W₀'s_level_above_its_valence_band_eV": 1.23, "as_percent_of_its_gap": 87, "steps": [{"from_charge": 1, "to_charge": 0, "G₀W₀'s_level_with_the_atoms_held_eV": 1.4, "r²SCAN+rVV10's_relaxation_energy_eV": 0.2, "change_in_a_larger_supercell_eV": 0.03}]}}}}, "HSE06": {"method": {"name": "HSE06 supercell at one k-point, with the atoms relaxed from where r²SCAN+rVV10 left them after a search in PBEsol, and corrected for its size, with r²SCAN+rVV10's changes of energy in a larger supercell of 120 atoms at four k-points", "program": "Our DFT code, after the semilocal runs in VASP 6.6.1, with our own scripts for the search, the relaxations and the size correction", "known_error": "As it's run here, against 45 measured levels of 3d metals on a site (19 in Si or Ge), this method was 0.18 eV off on average, or 16% of the gap (101% at worst), where guessing mid-gap is 24% off. Any that it didn't find in the gap (7) count as at its edge. That missed our pass mark, since it often mistook the change from one guest to another. As it's run here, 30 levels of 3d metals were 0.18 eV from measured ones on average, or 21% of their mean depth. Any that it didn't find in the gap (5) count as at its edge. The tests of the method as it's run here weren't blind: the calculation, and our rules for which values count, were refined after results on those cases had been seen, though nothing was fitted to them."}, "values": {"host_band_gap_eV": 1.44, "stable_charges": null, "transition_levels": [{"charges": "+1/0", "above_valence_band_eV": 0.88, "below_conduction_band_eV": 0.56}, {"charges": "0/-2", "above_valence_band_eV": null, "below_conduction_band_eV": null}]}, "second_code": {"method": "For a random sample, VASP repeated this study in HSE06 with its own PAW files, from the same structures of r²SCAN's, which it relaxed. It shares the host's gap, the step from the supercell's k-point to the valence-band top, the permittivity and r²SCAN's changes in a larger supercell. It tried only the spins that r²SCAN had, and made no search for a lower state.", "levels_above_valence_band": {"(+1/0)": {"dft_eV": 0.88, "VASP_eV": 0.89, "difference_as_percent_of_the_gap": 0.6}}}}, "DD-RSH-CAM": {"method": {"name": "DD-RSH-CAM supercell at one k-point, with the atoms relaxed from where r²SCAN+rVV10 left them after a search in PBEsol, and corrected for its size, with r²SCAN+rVV10's changes of energy in a larger supercell of 120 atoms at four k-points", "program": "Our DFT code, after the semilocal runs in VASP 6.6.1, with our own scripts for the search, the relaxations and the size correction", "known_error": "As it's run here, against 42 measured levels of 3d metals on a site (19 in Si or Ge), this method was 0.23 eV off on average, or 19% of the gap (89% at worst), where guessing mid-gap is 24% off. Any that it didn't find in the gap (7) count as at its edge. That missed our pass mark, since it often mistook the change from one guest to another. It gave no value for 3 more. As it's run here, 27 levels of 3d metals were 0.44 eV from measured ones on average, or 51% of their mean depth. We count that as a miss. Any that it didn't find in the gap (7) count as at its edge. It gave no value for 3 more, which may be the harder ones. The tests of the method as it's run here weren't blind: the calculation, and our rules for which values count, were refined after results on those cases had been seen, though nothing was fitted to them."}, "values": {"host_band_gap_eV": 1.37, "stable_charges": null, "transition_levels": [{"charges": "+1/0", "above_valence_band_eV": 0.63, "below_conduction_band_eV": 0.74}, {"charges": "0/-2", "above_valence_band_eV": null, "below_conduction_band_eV": null}], "capture_of_a_carrier": {"check_of_the_relaxation_energy": {"method": "r²SCAN+rVV10 in VASP, on its own structures, corrected for each cell's size", "in_the_first_supercell_at_one_k_point_eV": 0.2, "in_120_atoms_with_four_k_points_eV": 0.17}, "charge_before": 1, "captures": "electron", "zero_phonon_line_eV": 0.74, "relaxation_energy_eV": 0.36, "mean_phonon_energy_meV": 24, "huang_rhys_factor": 15.4, "classical_barrier_to_nonradiative_capture_eV": 0.1, "emission_peak_if_radiative_eV": 0.38, "emission_width_at_300_K_eV": 0.33}}, "second_code": {"method": "For a random sample, VASP repeated this study in DD-RSH-CAM with its own PAW files, from the same structures of r²SCAN's, which it relaxed. It shares the host's gap, the step from the supercell's k-point to the valence-band top, the permittivity and r²SCAN's changes in a larger supercell. It tried only the spins that r²SCAN had, and made no search for a lower state.", "levels_above_valence_band": {"(+1/0)": {"dft_eV": 0.63, "VASP_eV": 0.65, "difference_as_percent_of_the_gap": 1.5}}}}}, "formation_energy_from_the_elements_in_mid_gap": {"about": "The guest comes from its element at 0 K, and any atom that it replaces returns to its own, so no compound limits their chemical potentials. The Fermi level is in the middle of HSE06's gap, and each method has its own lowest charge there. The elements have r²SCAN's structures and magnetic orders in each method, but for weak moments and moves worth under 0.05 eV, and any change that r²SCAN found in a larger supercell is added in each. Unless it's noted otherwise, the r²SCAN and rev-vdW-DF2 values are VASP's, shifted by our DFT code's difference from it on single points in r²SCAN. The HSE06 value comes from the same code and supercells as its levels, with no dispersion forces. The rev-vdW-DF2 value comes from single points in VASP on r²SCAN's structures and spins, at each charge within 0.5 eV of the lowest in r²SCAN. HSE06's and rev-vdW-DF2's formation energies haven't been checked against measurements.", "r²SCAN+rVV10": {"program": "VASP, shifted towards our DFT code", "charge": 1, "energy_eV": -2.3}, "HSE06": {"no_value": "It isn't settled in this method."}, "rev-vdW-DF2": {"program": "VASP, shifted towards our DFT code", "charge": 1, "energy_eV": -1.95}, "agreement": {"on_the_sign": "they agree", "spread_eV": 0.35, "spread_as_percent_of_the_mean_size": 16}}, "explaining_quantities": {"about": "These are for the first supercell, and the charges that came out stable, except those whose energy is only an estimate. Each functional relaxes from the last one's structure, and stops once it's predicted to gain under 8 meV more (16 in r²SCAN, after its first step), so distances may be a few hundredths of an Å off its own minimum, or still the last one's. One k-point can split bonds that should be equal, by as much as 6% for a soft centre in a narrow gap, and so a splitting of that size doesn't show a real distortion. A guest's move off its site may be false too. Orbitals are Kohn–Sham ones at the supercell's one k-point, which misses the band edges, and count from that functional's own valence-band top with no correction for the cell's charge, so they aren't transition levels. The nearest atoms needn't all be bonded.", "host_band_edges_on_r²SCAN+rVV10's_structure_with_the_mean_potentials_aligned": {"r²SCAN+rVV10": {"valence_band_top_eV": 0.0, "conduction_band_bottom_eV": 1.09}, "HSE06": {"valence_band_top_eV": -0.21, "conduction_band_bottom_eV": 1.21}}, "host_static_permittivity_in_r²SCAN_principal_values": [12.8, 101.4, 108.6], "r²SCAN+rVV10": {"moments_and_shares": "within VASP's atomic spheres", "nearest_atoms_of_the_replaced_atom_Å": {"Se": [2.6, 2.8, 2.81, 2.99, 3.01]}, "by_charge": {"+1": {"is_settled": false, "nearest_atoms_Å": {"Se": [2.34, 2.57, 2.57, 2.62, 2.62]}, "guest_off_its_site_Å": 0.59, "largest_move_of_a_host_atom_Å": 0.35, "the_cell's_moment_μB": 0, "highest_filled_orbital": {"eV": -0.07, "percent_on_the_guest": 0}, "lowest_empty_orbital": {"eV": 1.11, "percent_on_the_guest": 57}}, "0": {"is_settled": false, "nearest_atoms_Å": {"Se": [2.4, 2.65, 2.65, 2.68, 2.69]}, "guest_off_its_site_Å": 0.55, "largest_move_of_a_host_atom_Å": 0.36, "the_cell's_moment_μB": 1, "moment_on_the_guest_μB": 0.87, "highest_filled_orbital": {"eV": 0.8, "percent_on_the_guest": 76}, "lowest_empty_orbital": {"eV": 1.33, "percent_on_the_guest": 2}}, "-2": {"is_settled": false, "nearest_atoms_Å": {"Se": [2.55, 2.56, 2.69, 2.69, 2.7, 2.71]}, "guest_off_its_site_Å": 0.26, "largest_move_of_a_host_atom_Å": 1.29, "the_cell's_moment_μB": 1, "moment_on_the_guest_μB": 0.85, "highest_filled_orbital": {"eV": 0.75, "percent_on_the_guest": 76}, "lowest_empty_orbital": {"eV": 1.27, "percent_on_the_guest": 26}}}}, "HSE06": {"moments_and_shares": "Hirshfeld's and Voronoi's, in our DFT code", "nearest_atoms_of_the_replaced_atom_Å": {"Se": [2.58, 2.79, 2.8, 2.97, 2.99]}, "by_charge": {"+1": {"is_settled": false, "nearest_atoms_Å": {"Se": [2.3, 2.56, 2.56, 2.6, 2.61]}, "guest_off_its_site_Å": 0.61, "largest_move_of_a_host_atom_Å": 0.35, "the_cell's_moment_μB": 0, "highest_filled_orbital": {"eV": -0.07, "percent_on_the_guest": 0}, "lowest_empty_orbital": {"eV": 1.57, "percent_on_the_guest": 21}}, "0": {"is_settled": false, "nearest_atoms_Å": {"Se": [2.38, 2.65, 2.65, 2.67, 2.68]}, "guest_off_its_site_Å": 0.55, "largest_move_of_a_host_atom_Å": 0.37, "the_cell's_moment_μB": 1, "moment_on_the_guest_μB": 0.94, "highest_filled_orbital": {"eV": 0.18, "percent_on_the_guest": 41}, "lowest_empty_orbital": {"eV": 1.74, "percent_on_the_guest": 3}}, "-2": {"is_settled": false, "nearest_atoms_Å": {"Se": [2.53, 2.55, 2.69, 2.7, 2.72, 2.73]}, "guest_off_its_site_Å": 0.22, "largest_move_of_a_host_atom_Å": 1.29, "the_cell's_moment_μB": 1, "moment_on_the_guest_μB": 0.94, "highest_filled_orbital": {"eV": 0.34, "percent_on_the_guest": 4}, "lowest_empty_orbital": {"eV": 1.69, "percent_on_the_guest": 2}}}}, "DD-RSH-CAM": {"moments_and_shares": "Hirshfeld's and Voronoi's, in our DFT code", "nearest_atoms_of_the_replaced_atom_Å": {"Se": [2.58, 2.79, 2.8, 2.98, 3.0]}, "by_charge": {"+1": {"is_settled": false, "nearest_atoms_Å": {"Se": [2.31, 2.55, 2.56, 2.6, 2.6]}, "guest_off_its_site_Å": 0.6, "largest_move_of_a_host_atom_Å": 0.36, "the_cell's_moment_μB": 0, "highest_filled_orbital": {"eV": -0.08, "percent_on_the_guest": 0}, "lowest_empty_orbital": {"eV": 1.52, "percent_on_the_guest": 11}}, "0": {"is_settled": false, "nearest_atoms_Å": {"Se": [2.41, 2.66, 2.67, 2.68, 2.69]}, "guest_off_its_site_Å": 0.51, "largest_move_of_a_host_atom_Å": 0.35, "the_cell's_moment_μB": 1, "moment_on_the_guest_μB": 0.96, "highest_filled_orbital": {"eV": -0.1}, "lowest_empty_orbital": {"eV": 1.67, "percent_on_the_guest": 1}}, "-2": {"is_settled": false, "nearest_atoms_Å": {"Se": [2.54, 2.56, 2.7, 2.71, 2.72, 2.74]}, "guest_off_its_site_Å": 0.22, "largest_move_of_a_host_atom_Å": 1.28, "the_cell's_moment_μB": 1, "moment_on_the_guest_μB": 0.96, "highest_filled_orbital": {"eV": 0.33, "percent_on_the_guest": 2}, "lowest_empty_orbital": {"eV": 1.62, "percent_on_the_guest": 2}}}}}, "structure": {"host": {"relaxed_in": "r²SCAN+rVV10", "relaxed_by": "our DFT code", "cell": {"a": 12.011, "b": 3.989, "c": 11.609}, "sites": [["Sb", "4c", 0.0304, 0.25, 0.171], ["Sb", "4c", 0.3552, 0.25, 0.9615], ["Se", "4c", 0.0531, 0.25, 0.6286], ["Se", "4c", 0.2104, 0.25, 0.3061], ["Se", "4c", 0.3721, 0.25, 0.5542]], "starting_structure": "a measured one from the Crystallography Open Database"}, "defect_in_r²SCAN+rVV10": {"supercell_vectors_Å": [[0.0, 0.0, -11.609], [0.0, -11.966, 0.0], [-12.011, 0.0, 0.0]], "the_16_nearest_atoms_from_the_guest_by_charge_Å": {"+1, not settled": [["Se", 2.07, 0.0, -1.08], ["Se", -1.21, 1.75, -1.45], ["Se", -1.22, -1.76, -1.43], ["Se", 0.46, -1.78, 1.87], ["Se", 0.46, 1.8, 1.86], ["Sb", 2.97, -2.0, 1.09], ["Sb", 2.98, 2.03, 1.07], ["Sb", 0.83, 1.96, -3.22], ["Sb", 0.82, -1.99, -3.23], ["Sb", -0.56, -3.95, 0.18], ["Se", -3.25, 1.96, 1.25], ["Sb", -0.55, 3.95, 0.19], ["Se", -3.27, -2.04, 1.26], ["Se", 1.83, -4.0, -0.87], ["Se", 1.84, 4.01, -0.87], ["Se", -0.36, -0.01, -4.58]], "0, not settled": [["Se", 2.12, 0.0, -1.14], ["Se", -1.2, 1.82, -1.5], ["Se", -1.21, -1.84, -1.49], ["Se", 0.5, -1.83, 1.89], ["Se", 0.52, 1.84, 1.89], ["Sb", 2.97, -1.99, 1.04], ["Sb", 2.99, 2.03, 1.03], ["Sb", 0.84, 1.96, -3.21], ["Sb", 0.85, -2.0, -3.22], ["Se", -3.21, 1.95, 1.23], ["Sb", -0.53, 3.94, 0.16], ["Sb", -0.55, -3.95, 0.14], ["Se", -3.24, -2.04, 1.24], ["Se", 1.85, -4.02, -0.9], ["Se", 1.86, 4.02, -0.9], ["Se", -0.31, -0.03, -4.6]], "-2, not settled": [["Se", -2.35, 0.86, 0.47], ["Se", 2.3, -0.08, -1.12], ["Se", 0.78, -1.89, 1.75], ["Se", -0.9, -1.92, -1.66], ["Se", 0.88, 1.8, 1.8], ["Se", -0.77, 1.85, -1.82], ["Sb", -0.2, 3.83, -0.02], ["Sb", 3.24, -2.0, 0.8], ["Sb", 3.32, 1.94, 0.86], ["Sb", -0.28, -3.97, 0.04], ["Se", -2.87, -2.59, 1.12], ["Sb", 1.24, -2.08, -3.25], ["Sb", 1.35, 1.91, -3.38], ["Se", -1.95, -0.12, 4.14], ["Sb", -3.99, 0.31, 2.37], ["Se", 2.21, 3.96, -1.03]]}}}, "notes": {"on all the methods": ["Charges from +1 to −3 were calculated, in a supercell of 60 atoms whose images lie 11.6 Å apart. There, at one mean-value k-point, away from Γ, VASP relaxed 103 defect structures with PBEsol, and then, with r²SCAN+rVV10, the best at each charge that the defect held. A relaxation stops, often at its first step in the second functional, once it is predicted to gain under 4 meV more in the first or 8 meV in the second (16 after its first step), and that gain is counted. One that runs out of steps may have up to 50 meV left. The size correction (after Kumagai and Oba) uses a static permittivity of 13 to 109 by axis. Of the structures in PBEsol, 32 began from random distortions on the reported site, at charges of +1, 0, −1 and −2, and eight of these came to no usable end. Where PBEsol left other forms near the best there, the lowest few were relaxed in r²SCAN+rVV10 too. Last, seven in PBEsol began from the best structure of a nearby charge. That stage found no clearly lower state that is counted. Since the first supercell's size can decide between close structures, one more of them, at a charge of −2, was relaxed in r²SCAN+rVV10 in a larger one too. No clearly lower state came of that. Each of two sites of Sb had its own search through the charges. The numbers here are for the site Sb2, on which the defect costs least in r²SCAN+rVV10, to within 0.05 eV, at a charge of −2.", "The levels on the other site are only for information, and are from r²SCAN+rVV10's energies in the first supercell, counted from HSE06's valence-band top. On Sb1 it costs 0.22 eV more in mid-gap, and has (+1/0) at 0.94 eV; (0/−2) at 1.20 eV; (−2/−3) at 1.22 eV, though that isn't settled. On Sb1 the levels aren't settled, since at a charge of −3 a rearrangement reached the far half of the cell. Started from the same rearrangement, the perfect supercell gains nothing that matters in PBEsol, so the rearrangement is the defect's own, and reaches too far for this cell. So a lower state on another site may have been missed.", "Only the nearest neighbours are listed, so longer bonds may be left out.", "An element's sites are numbered in the order in which the structure lists them.", "Every value leaves out spin–orbit coupling, which in r²SCAN+rVV10 narrows the host's gap by 0.09 eV (8%).", "The host was relaxed with its symmetry kept. On a coarser k-mesh that both codes took, VASP's gap with the supercell's PAW files differs from our DFT code's in HSE06 by −0.030 eV (−2.1%), and in DD-RSH-CAM by −0.054 eV (−4.0%). The conduction-band bottom is set by our DFT code's gap, so depths below it from VASP's cells would change by as much against VASP's own.", "DD-RSH-CAM's share of exact exchange comes from the electronic permittivity in r²SCAN, and wasn't made self-consistent. Fitted to the screening in the random-phase approximation on r²SCAN's bands, its inverse range is 1.19 Å⁻¹.", "The search can still miss a lower structure. In 91 settled defects of a random sample, twelve further random starting structures at each charge that they held lowered the least energy at some Fermi level by over 0.1 eV in 11, in r²SCAN's first supercell. The median of those falls was 0.4 eV (17% of the gap), and the largest 1.9 eV. Counting unstable charges too, 27 of 424 states fell by over 0.1 eV. This record's values include no such further random structures.", "To scale any error here, 0.1 eV is 7.1% of this crystal's gap in HSE06. The tests and other runs of ours that the methods' notes cite mostly used earlier builds of the programs."], "on r²SCAN+rVV10": ["Aligned by the mean electrostatic potential, HSE06's valence-band top lies 0.21 eV below r²SCAN+rVV10's, and its conduction-band bottom 0.12 eV above r²SCAN+rVV10's, whose gap is 1.09 eV with the supercell's settings. Unless it is said below, a deep level stays put while those edges move, so its depth changes by that edge's shift.", "With r²SCAN+rVV10, VASP also relaxed the states that are stable or nearly so in a larger supercell, of 120 atoms whose images lie 16.7 Å apart, and corrected them likewise. That changed their energies by −0.05 eV at +1, −0.02 eV at 0, +0.15 eV at −1 and +0.21 eV at −2. In that cell they and the perfect crystal were last relaxed with four k-points in place of one, which by itself changed their energies by up to 0.02 eV. The results include those changes, while the structures and the relaxation that follows a capture are the first cell's. Any other charge takes the change of the nearest one that was repeated. Counting from the valence-band top, the first cell alone gave (+1/−2) at 1.13 eV. Not all of that is settled. A still larger cell might move (0/−2) by up to as much again, either way.", "At a charge of +1, it has 5 Se at 2.34 to 2.62 Å, where Sb had 5 Se at 2.60 to 2.99 Å, and lies 0.6 Å off the site. At a charge of 0, with one unpaired electron and 82% of the atoms' spin on one Ti, it has 5 Se at 2.40 to 2.69 Å, where Sb had 5 Se at 2.60 to 2.99 Å, and lies 0.6 Å off the site. At a charge of −2, with one unpaired electron and 82% of the atoms' spin on one Ti, it has 6 Se at 2.55 to 2.71 Å, where Sb had 5 Se at 2.60 to 2.99 Å, and lies 0.3 Å off the site, and one Se atom has moved 1.3 Å towards the defect's site.", "The following capture's numbers are only for information, and aren't settled, since the energy of one of its two charges isn't. At a charge of −2 the defect can capture a hole from the valence-band top, which frees 1.13 eV. The atoms then move, by 2.4 amu^½ Å in mass-weighted distance, and give 0.19 eV to phonons, so the emission peaks at 0.94 eV. Of that relaxation, 0.08 eV is the correction for the cell's size, mostly for the ions' polarisation beyond it. The motion and its forces are only those within the cell. By the forces that set off that motion, the phonons' mean energy is 19 meV, and so the Huang–Rhys factor is 10. That makes the band 0.14 eV wide at half its height in the cold, and 0.24 eV at 300 K. The two states' parabolas cross 1.1 eV up, which is the classical barrier to capture without light. Any error in HSE06's gap passes into these energies. This capture is at the level (−1/−2), 1.13 eV above the valence-band top and 0.28 eV below the conduction-band bottom. That isn't among the levels above, since the state at a charge of −1 misses being stable by 0.11 eV where it comes nearest. In that state, it has 6 Se at 2.49 to 2.68 Å, where Sb had 5 Se at 2.60 to 2.99 Å, and lies 0.3 Å off the site, and one Se atom has moved 1.3 Å towards the defect's site.", "At a charge of +1 and 0 at least one starting structure didn't settle, or moved atoms too far out for this cell, and is left out. Where Ti has a partly filled d or f shell, its levels are less sure, since r²SCAN misplaces such a shell.", "The closed shell at a charge of −1 came out unstable beside a stable open one, from whose structure it may not have been started. So a lower form or spin of it may have been missed, and its energy and levels aren't settled.", "These numbers aren't settled, and are only for information. The charges that came out stable are +1, 0 and −2. With the Fermi level at the valence-band top, the formation energy came out at 2.46 eV at a charge of −1. Counted from the valence-band top, the runs put the level (0/−2) at 1.24 eV.", "With the Fermi level at the valence-band top, the formation energy is 6.13 eV at a charge of −3. By these runs that charge is never stable, and in a larger cell the defect may not keep it.", "With the Fermi level less than 0.04 eV above the valence-band top its energy is below zero, so it would form until it had pushed the Fermi level back.", "The chemical potentials rest on energies at 0 K in r²SCAN+rVV10, by our DFT code, of the elements, the host and any competing phases, each relaxed within its symmetry and searched for lower magnetic states in small cells. Those phases were picked from lists of known and predicted crystals by earlier calculations and learned potentials' estimates, so one may have been missed. Unmeasured cells that seem to be only the host with a little of the guest weren't counted."], "on HSE06": ["Our DFT code then relaxed the perfect cell and five of the defect's structures in HSE06, on the same lattice but without dispersion forces. The perfect cell's atoms moved by up to 0.03 Å, which gained 0.14 eV, and the defect's structures were given the same moves beforehand. The valence-band top and the gap of 1.44 eV are HSE06's by our DFT code for the crystal's own cell, whose atoms were relaxed likewise, but on a k-mesh and with its symmetry kept. That widened the gap by 0.03 eV.", "The study in r²SCAN has these doubts. The closed shell at a charge of −1 came out unstable beside a stable open one, from whose structure it may not have been started. So a lower form or spin of it may have been missed, and its energy and levels aren't settled. The hybrid started only from its structures, so a level beside a charge of −1 isn't settled here either.", "At each structure's end our DFT code searched for a lower electronic state, with the net spin free. The atoms were held in that search, so it can miss a state that is lower only once they have moved. For the states that count it found none more than 0.03 eV lower.", "With r²SCAN+rVV10, VASP also relaxed the states that are stable or nearly so in a larger supercell, of 120 atoms whose images lie 16.7 Å apart, and corrected them likewise. That changed their energies by −0.05 eV at +1, −0.02 eV at 0, +0.15 eV at −1 and +0.21 eV at −2. In that cell they and the perfect crystal were last relaxed with four k-points in place of one, which by itself changed their energies by up to 0.02 eV. HSE06 wasn't run in that cell, and its energies at those charges are given the same changes. A still larger cell might move a level by up to as much again, either way. Any other charge takes the change of the nearest one that was repeated.", "As the Fermi level rises through the gap, the defect's charge seems to go from +1 to 0, then −2. (+1/0) lies 0.88 eV above the valence-band top and 0.56 eV below the conduction-band bottom. (0/−2) isn't settled, and came out 1.30 eV above the valence-band top and 0.14 eV below the conduction-band bottom. It takes more than one electron at once (negative U), and there the charge −1 lies 0.50 eV higher.", "Counting from the valence-band top, the study from r²SCAN+rVV10's energies, in HSE06's gap of 1.41 eV on r²SCAN's structure, has (+1/0) at 1.16 eV; (0/−2) at 1.24 eV. Not all of that study's levels are settled.", "At a charge of +1, it has 5 Se at 2.30 to 2.61 Å, where Sb had 5 Se at 2.57 to 2.98 Å, and lies 0.6 Å off the site. At a charge of 0, with one unpaired electron and 86% of the atoms' spin on one Ti, it has 5 Se at 2.38 to 2.68 Å, where Sb had 5 Se at 2.57 to 2.98 Å, and lies 0.6 Å off the site. At a charge of −2, with one unpaired electron and 87% of the atoms' spin on one Ti, it has 6 Se at 2.53 to 2.73 Å, where Sb had 5 Se at 2.57 to 2.98 Å, and one Se atom has moved 1.3 Å towards the defect's site.", "The defect's own relaxation in HSE06 gained 0.01 eV at +1, 0.02 eV at 0, 0.03 eV at −1, 0.05 eV at −2 and 0.10 eV at −3.", "The following capture's numbers are only for information, and aren't settled, since one of its two states isn't counted as stable. At a charge of −2 the defect can capture a hole from the valence-band top, which frees 0.80 eV. The atoms then move, by 2.9 amu^½ Å in mass-weighted distance, and give 0.28 eV to phonons, so the emission peaks at 0.53 eV. Of that relaxation, 0.09 eV is the correction for the cell's size, mostly for the ions' polarisation beyond it. The motion and its forces are only those within the cell. By the forces that set off that motion, the phonons' mean energy is 20 meV, and so the Huang–Rhys factor is 14. That makes the band 0.17 eV wide at half its height in the cold, and 0.29 eV at 300 K. The two states' parabolas cross 0.25 eV up, which is the classical barrier to capture without light. Any error in HSE06's gap passes into these energies. This capture is at the level (−1/−2), 0.80 eV above the valence-band top and 0.64 eV below the conduction-band bottom. That isn't among the levels above, since the state at a charge of −1 misses being stable by 0.50 eV where it comes nearest. In that state, it has 6 Se at 2.45 to 2.66 Å, where Sb had 5 Se at 2.57 to 2.98 Å, and lies 0.3 Å off the site, and one Se atom has moved 1.3 Å towards the defect's site, and two Se have formed a bond of 2.88 Å.", "At a charge of +1 and 0 at least one starting structure didn't settle, or moved atoms too far out for this cell, and is left out. Where Ti has a partly filled d or f shell, its levels are less sure, since its starting structures and spins come from semilocal functionals, and a hybrid too can misplace such a shell. That near the conduction-band bottom, and at so high a charge, (0/−2) may not lie in the gap at all, given the error of the correction for the cell's size."], "on DD-RSH-CAM": ["Our DFT code then relaxed the perfect cell and five of the defect's structures in DD-RSH-CAM, on the same lattice but without dispersion forces. The perfect cell's atoms moved by up to 0.03 Å, which gained 0.07 eV, and the defect's structures were given the same moves beforehand. The valence-band top and the gap of 1.37 eV are DD-RSH-CAM's by our DFT code for the crystal's own cell, whose atoms were relaxed likewise, but on a k-mesh and with its symmetry kept. That widened the gap by 0.02 eV. DD-RSH-CAM's share of exact exchange falls from 100% at short range to 7% at long range, which is the inverse of the crystal's electronic permittivity, and is half way between at 0.4 Å.", "The study in r²SCAN has these doubts. The closed shell at a charge of −1 came out unstable beside a stable open one, from whose structure it may not have been started. So a lower form or spin of it may have been missed, and its energy and levels aren't settled. The hybrid started only from its structures, so a level beside a charge of −1 isn't settled here either.", "At each structure's end our DFT code searched for a lower electronic state, with the net spin free. The atoms were held in that search, so it can miss a state that is lower only once they have moved. At a charge of −3 it found a state 0.04 eV lower, with a net moment of 2.0 μB, which isn't counted, since a carrier is in a band or a wide orbital there, which gains too much by exchange with itself in so small a cell.", "With r²SCAN+rVV10, VASP also relaxed the states that are stable or nearly so in a larger supercell, of 120 atoms whose images lie 16.7 Å apart, and corrected them likewise. That changed their energies by −0.05 eV at +1, −0.02 eV at 0, +0.15 eV at −1 and +0.21 eV at −2. In that cell they and the perfect crystal were last relaxed with four k-points in place of one, which by itself changed their energies by up to 0.02 eV. DD-RSH-CAM wasn't run in that cell, and its energies at those charges are given the same changes. A still larger cell might move a level by up to as much again, either way. Any other charge takes the change of the nearest one that was repeated.", "As the Fermi level rises through the gap, the defect's charge seems to go from +1 to 0, then −2. (+1/0) lies 0.63 eV above the valence-band top and 0.74 eV below the conduction-band bottom. (0/−2) isn't settled, and came out 1.22 eV above the valence-band top and 0.15 eV below the conduction-band bottom. It takes more than one electron at once (negative U), and there the charge −1 lies 0.66 eV higher.", "Counting from the valence-band top, the study from r²SCAN+rVV10's energies, in HSE06's gap of 1.4 eV, has (+1/0) at 1.16 eV; (0/−2) at 1.24 eV. That puts (+1/0) 0.25 eV and (0/−2) 0.18 eV below HSE06's conduction-band bottom. Not all of that study's levels are settled.", "At a charge of +1, it has 5 Se at 2.31 to 2.60 Å, where Sb had 5 Se at 2.57 to 2.98 Å, and lies 0.6 Å off the site. At a charge of 0, with one unpaired electron and 88% of the atoms' spin on one Ti, it has 5 Se at 2.41 to 2.69 Å, where Sb had 5 Se at 2.57 to 2.98 Å, and lies 0.5 Å off the site. At a charge of −2, with one unpaired electron and 89% of the atoms' spin on one Ti, it has 6 Se at 2.54 to 2.74 Å, where Sb had 5 Se at 2.57 to 2.98 Å, and one Se atom has moved 1.3 Å towards the defect's site.", "The defect's own relaxation in DD-RSH-CAM gained 0.01 eV at +1, 0.03 eV at 0, 0.03 eV at −1, 0.04 eV at −2 and 0.08 eV at −3.", "At a charge of +1 the defect can capture an electron from the conduction-band bottom, which frees 0.74 eV. The atoms then move, by 3.1 amu^½ Å in mass-weighted distance, and give 0.36 eV to phonons, so the emission peaks at 0.38 eV. Of that relaxation, 0.10 eV is the correction for the cell's size, mostly for the ions' polarisation beyond it. The motion and its forces are only those within the cell. By the forces that set off that motion, the phonons' mean energy is 24 meV, and so the Huang–Rhys factor is 15. That makes the band 0.22 eV wide at half its height in the cold, and 0.33 eV at 300 K. The two states' parabolas cross 0.10 eV up, which is the classical barrier to capture without light. Any error in DD-RSH-CAM's gap passes into these energies. Stiff modes rule the phonons' mean energy, so the Huang–Rhys factor is a lower bound. This isn't the light of a transition within Ti's own d or f shells, which wasn't calculated. This hybrid's light, as it's calculated here, wasn't checked against measurement.", "At a charge of +1 and 0 at least one starting structure didn't settle, or moved atoms too far out for this cell, and is left out. Where Ti has a partly filled d or f shell, its levels are less sure, since its starting structures and spins come from semilocal functionals, and a hybrid too can misplace such a shell. That near the conduction-band bottom, and at so high a charge, (0/−2) may not lie in the gap at all, given the error of the correction for the cell's size."]}, "run_times": ["HSE06 single point, with a search for lower states, in our DFT code, 2 runs (60 atoms): 561 to 1,031 s each on 8 vCPUs (Intel Xeon).", "HSE06 relaxation, with a search for lower states, in our DFT code, 6 runs (60 atoms): 508 to 3,743 s each on 8 vCPUs (Intel Xeon).", "HSE06 band edges of the host in our DFT code, 2 runs (20 atoms): 35 to 47 s each on 16 vCPUs (AMD EPYC).", "HSE06 relaxation of the host's own cell in our DFT code (20 atoms): 90 s on 8 vCPUs (AMD EPYC).", "DD-RSH-CAM single point, with a search for lower states, in our DFT code, 2 runs (60 atoms): 1,238 to 1,847 s each on 8 vCPUs (Intel Xeon).", "DD-RSH-CAM relaxation, with a search for lower states, in our DFT code, 6 runs (60 atoms): 625 to 16,041 s each on 8 vCPUs (Intel Xeon).", "DD-RSH-CAM band edges of the host in our DFT code, 2 runs (20 atoms): 53 to 59 s each on 16 vCPUs (AMD EPYC).", "DD-RSH-CAM relaxation of the host's own cell in our DFT code (20 atoms): 147 s on 8 vCPUs (AMD EPYC).", "HSE06 single point of a reference in our DFT code, 2 runs (2 atoms): 21 to 79 s each on 8 vCPUs (AMD EPYC, Intel Xeon).", "r²SCAN+rVV10 single point, with a search for lower states, in our DFT code, 4 runs (60 atoms): 104 to 388 s each on 8 vCPUs (AMD EPYC, Intel Xeon).", "r²SCAN+rVV10 single point of a reference in our DFT code, 2 runs (2 atoms): 7 to 10 s each on 8 vCPUs (AMD EPYC).", "G₀W₀ of the host in our DFT code (20 atoms): 87 s on 16 vCPUs (Intel Xeon).", "G₀W₀ of a doped supercell in our DFT code (60 atoms): 101 s on 16 vCPUs (AMD EPYC)."]}